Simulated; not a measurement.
{"formula": "Hf3Zr4TiN8", "space_group": "R-3m", "property": "plasma frequency and Fermi velocity", "method": {"name": "r²SCAN", "program": "The DFT code and BoltzTraP2 26.3.1", "known_error": "In our tests on 28 metals, its plasma frequencies missed the measured ones by 13% in the median and were mostly too high, most of all in the magnets Fe and FeSn, at 1.7 and 2.6 times the measured."}, "notes": ["BoltzTraP2 interpolated the bands from 2255 irreducible k-points. The sums over the Fermi surface are at 300 K, without spin–orbit coupling. The plasma frequency is Drude's, unscreened. All electrons are taken to have one mean free path λ, which isn't calculated. Correlations that make electrons heavier are left out."], "values": {"plasma_frequency_eV": 6.98, "rms_fermi_velocity_1e5_m_per_s": 7.91, "resistivity_times_mean_free_path_1e-16_ohm_m2": 8.32, "lowest_plasma_frequency_eV": 6.81, "highest_plasma_frequency_eV": 7.07, "resistivity_times_mean_free_path_along_best_axis_1e-16_ohm_m2": 8.19, "resistivity_times_mean_free_path_along_worst_axis_1e-16_ohm_m2": 8.62}, "structure": {"cell": {"a": 6.39, "c": 15.741}, "sites": [["Hf", "9d", 0.5, 0, 0.5], ["Zr", "3a", 0, 0, 0], ["Zr", "9e", 0.5, 0, 0], ["Ti", "3b", 0, 0, 0.5], ["N", "6c", 0, 0, 0.2466], ["N", "18h", 0.1653, 0.8347, 0.5794]], "relaxed_in": "r²SCAN", "starting_structure": "a calculated one from the Alexandria database"}, "ground_state": {"method": "r²SCAN", "program": "dft", "energy_above_hull_meV_per_atom": 56, "magnetic_order": "none"}, "notes_on_the_results": {"notes": ["The plasma frequency is 7.07 eV in the ab plane and 6.81 along c, with a root mean square of 6.98. On their own k-mesh, these sums have 0.35 states per eV and atom at the Fermi level.", "The resistivity times λ is 8.19 × 10⁻¹⁶ Ω m² in the ab plane and 8.62 along c, with a harmonic mean of 8.32."]}, "run_times": {"this_property": ["r²SCAN single point with band energies, 10 runs (16 atoms, 6×6×6 k-mesh): from 9 s (bands at 49 k-points) to 44 s (bands at 1,127 k-points) on 16 vCPUs, summing to 4.4 min.", "BoltzTraP2, band interpolation and Boltzmann transport, 5 runs (16 atoms): from 8 s (7 bands, 146 irreducible k-points) to 52 s (7 bands, 2,255 irreducible k-points) on 4 vCPUs (AMD EPYC), summing to 95 s.", "Together these used 76 vCPU-minutes."]}}